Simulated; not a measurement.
{"material": "TiSi on AlGaN₂(000-1)", "family": "contacts to nitride semiconductors", "design": {"semiconductor": "AlGaN2", "face": "(000-1)", "contact": "TiSi"}, "name": "TiSi on AlGaN₂(000-1)", "semiconductor": "AlGaN2", "semiconductor_face": "(000-1)", "contact": "TiSi", "contact_structure": "FeB type", "contact_space_group": "Pnma", "spin": "none, so any magnetic order is left out", "terminating_element": null, "segregated_element": null, "method": "Periodic cells of alternating semiconductor and contact, each with two interfaces and its own orientation of the contact, which takes the strain. The learned potential PET-MAD chose each cell's endings and arrangement. Our DFT code then relaxed all but the semiconductor's middle in r²SCAN (PAW, 480 eV). A barrier joins r²SCAN's Fermi level to the bulk's HSE06 band edges through the electrostatic potential in that middle, with spin–orbit coupling in the valence edge. It is the named face's, and the interface energy is the mean of that face's and the opposite one's. The interface energy is against the bulk semiconductor and the strained contact, whose strain energy is the learned potential's, at the chemical potentials given, which are in the middle of any range that is left free, and against the pure element for any added atoms. That with no reservoir has each cell at the potentials that favour it least, of those that the two crystals allow with the difference between the two mixed elements held as given. A relaxation has settled once its forces are under 0.12 eV/Å and the next step promises under 0.03 eV, or once they are under 0.35 eV/Å and two steps have gained under 0.03 eV.", "check_against_measurements": {"summary": "This method failed its comparison with measurements on such contacts. Against published electron barriers of 13 contacts on GaN and AlN, it was 1.16 eV off (root mean square), though studies of n-type and p-type layers differ by more than that among themselves. Within one study, the difference between two contacts was 1.00 eV off, which is worse than the 0.42 eV of predicting none. AlGaN₂, BN, most compounds and interface energies are unchecked. That comparison came before the search was made to favour stoichiometric faces, and a rerun of most of its cases was still worse than predicting none. The calculated gaps of GaN and AlN are 3.15 and 5.61 eV, against a measured 3.43 (Liu et al., MRS Proceedings) and 6.02 (Physical Review B 82, 075208, 2010). So these values are this method's, and aren't known to be a real contact's.", "properties": {}}, "notes": ["with one cell, the barrier is that of the arrangement found, and another search could give a different one", "across this face the ordered alloy is a stack of pure planes, and each face is tried with only three of its four endings, so which parent compound's layer the contact meets, and a surplus of up to a plane, needn't be a preference", "on this polar face the barrier is rough, as the potential's slope in the semiconductor's middle is followed in a straight line to the face", "every interface is clean and at 0 K; the search lets the outer 3 to 4 Å of each crystal mix, which for a reactive metal can take up most or all of the contact, as that may be only 11 Å thick", "the search is short and can miss the lowest arrangement, and the barriers have no image lowering or band bending", "the k-mesh is shifted to leave out the zone's centre, so states at a band's very edge aren't sampled; a negative barrier means that the Fermi level lies in the band, and its size is rough", "VASP supplied the band edges' small steps from the k-mesh to the true extrema, and the spin–orbit shift", "the two mixed elements' chemical potentials differ as the energies of formation of AlN and GaN do, or as nearly as the contact allows", "in choosing the cells, any more or less N than a stoichiometric face has was priced at whichever end of the semiconductor's range of chemical potentials favours it least", "AlGaN₂ is an ordered crystal, which stands for the alloy with equal parts", "the search could add or remove outer atoms, so the element that meets the contact needn't be the one that usually ends this face"], "caution": "Some of these results are doubtful; see the notes after them.", "electron_barrier_eV": 1.4, "hole_barrier_eV": 2.79, "hse06_band_gap_eV": 4.18, "interface_energy_J_per_m2": 1.61, "interface_energy_with_no_reservoir_J_per_m2": 2.42, "values_are": "means over the cells", "cells_without_a_result": 0, "barrier_standard_error_eV": 0.27, "barrier_standard_error_is": "from the 0.27 eV by which such a contact's cells usually scatter", "chemical_potentials_against_the_elements_eV": {"Al": -2.6, "Ga": -0.65, "N": -0.65, "Ti": -0.8, "Si": -0.8}, "cells": [{"contact_face": "(001)", "contact_strains_percent": [-0.0, -3.3], "area_angstrom2": 68.5, "formula": "Al32Ga32N71Si33Ti36", "electron_barrier_eV": 1.4, "hole_barrier_eV": 2.79, "interface_energy_J_per_m2": 1.61, "rough_electron_barrier_at_the_opposite_face_eV": 0.86, "k_mesh": [4, 4, 1], "largest_force_eV_per_angstrom": 0.063, "relaxation_settled": true, "thickest_mixed_layer_angstrom": 0.0, "contact_atoms": 69, "contact_atoms_over_3.6_angstrom_from_the_semiconductors": 43, "structure_from_the_learned_potential": {"lattice_angstrom": [[6.291, 0.0, 0.0], [0.0, 10.896, 0.0], [-1.629, -2.183, 36.083]], "species": ["Ti", "Ti", "Ti", "Si", "Si", "Si", "Si", "Ti", "Si", "Si", "Ti", "Ti", "Ti", "Ti", "Si", "Si", "Si", "N", "N", "N", "Ti", "N", "N", "N", "Ti", "Ti", "N", "Ga", "Ga", "N", "N", "Ga", "Ga", "N", "Ga", "N", "N", "N", "N", "Ga", "N", "Ga", "Ga", "Al", "Al", "Al", "Al", "Al", "Al", "Al", "Al", "N", "N", "N", "N", "N", "N", "N", "N", "Ga", "Ga", "Ga", "Ga", "Ga", "Ga", "Ga", "Ga", "N", "N", "N", "N", "N", "N", "N", "N", "Al", "Al", "Al", "Al", "Al", "Al", "Al", "Al", "N", "N", "N", "N", "N", "N", "N", "N", "Ga", "Ga", "Ga", "Ga", "Ga", "Ga", "Ga", "Ga", "N", "N", "N", "N", "N", "N", "N", "N", "Al", "Al", "Al", "Al", "Al", "Al", "Al", "Al", "N", "N", "N", "N", "N", "N", "N", "N", "Ga", "Ga", "Ga", "Ga", "Ga", "Ga", "Ga", "Ga", "N", "N", "N", "N", "N", "N", "N", "N", "Al", "Al", "Al", "Al", "Al", "Al", "Al", "Al", "N", "N", "N", "N", "N", "N", "N", "N", "Ti", "Si", "Si", "Si", "Ti", "Ti", "Ti", "Si", "Si", "Ti", "Si", "Ti", "Ti", "Ti", "Ti", "Si", "Si", "Si", "Ti", "Si", "Si", "Si", "Ti", "Ti", "Ti", "Ti", "Ti", "Ti", "Si", "Si", "Si", "Si", "Si", "Si", "Ti", "Ti", "Ti", "Ti", "Ti", "Ti", "Si", "Si", "Si", "Si", "Si", "Si", "Ti", "Ti", "Ti"], "cartesian_positions_angstrom": [[0.593, 0.502, -13.458], [0.568, 7.746, -13.305], [0.634, 4.2, -13.402], [2.352, 9.613, -13.283], [2.335, 2.307, -13.354], [2.414, 5.994, -13.109], [5.624, 2.368, -12.336], [3.745, 4.003, -12.241], [5.551, 9.624, -12.309], [5.385, 5.912, -12.275], [3.782, 7.904, -12.039], [3.727, 0.565, -12.097], [1.55, 9.608, -10.812], [1.621, 2.489, -10.877], [0.591, 4.807, -10.834], [6.189, 0.552, -10.88], [0.272, 7.381, -10.591], [4.915, 7.06, -9.958], [3.177, 3.786, -10.078], [2.912, 8.782, -9.836], [3.328, 5.827, -10.321], [1.486, 0.685, -10.0], [1.341, 6.127, -9.896], [4.706, 0.58, -9.887], [4.759, 2.604, -10.039], [4.721, 9.373, -10.02], [0.153, 3.577, -9.724], [1.572, 0.878, -8.018], [1.516, 6.338, -7.915], [3.175, 5.486, -7.398], [4.708, 2.687, -7.413], [0.062, 3.653, -7.82], [4.709, 0.777, -7.855], [4.736, 8.246, -7.245], [3.12, 3.658, -7.975], [3.098, -0.043, -7.287], [1.625, 2.694, -7.299], [0.04, 0.008, -7.243], [1.538, 8.114, -7.213], [4.78, 6.48, -7.933], [-0.038, 5.465, -7.249], [0.082, 9.1, -7.978], [3.068, 9.007, -7.852], [6.281, 5.454, -5.35], [1.561, 8.158, -5.327], [0.015, 0.001, -5.353], [1.595, 2.709, -5.38], [3.158, 5.46, -5.404], [4.723, 8.199, -5.346], [3.128, 10.888, -5.368], [4.714, 2.713, -5.414], [4.712, 6.367, -4.829], [0.003, 9.085, -4.797], [4.711, 0.907, -4.848], [-0.0, 3.617, -4.862], [1.58, 6.335, -4.823], [3.135, 9.078, -4.813], [1.578, 0.912, -4.809], [3.16, 3.642, -4.861], [4.718, 6.356, -2.846], [0.0, 9.08, -2.846], [4.718, 0.908, -2.846], [0.0, 3.632, -2.846], [1.573, 6.356, -2.846], [3.145, 9.08, -2.846], [1.573, 0.908, -2.846], [3.145, 3.632, -2.846], [6.291, 5.448, -2.178], [1.573, 8.172, -2.178], [0.0, 0.0, -2.178], [1.573, 2.724, -2.178], [3.145, 5.448, -2.178], [4.718, 8.172, -2.178], [3.145, 10.896, -2.178], [4.718, 2.724, -2.178], [6.291, 5.448, -0.286], [1.573, 8.172, -0.286], [0.0, 0.0, -0.286], [1.573, 2.724, -0.286], [3.145, 5.448, -0.286], [4.718, 8.172, -0.286], [3.145, 10.896, -0.286], [4.718, 2.724, -0.286], [4.718, 6.356, 0.286], [0.0, 9.08, 0.286], [4.718, 0.908, 0.286], [0.0, 3.632, 0.286], [1.573, 6.356, 0.286], [3.145, 9.08, 0.286], [1.573, 0.908, 0.286], [3.145, 3.632, 0.286], [4.718, 6.356, 2.252], [0.0, 9.08, 2.252], [4.718, 0.908, 2.252], [0.0, 3.632, 2.252], [1.573, 6.356, 2.252], [3.145, 9.08, 2.252], [1.573, 0.908, 2.252], [3.145, 3.632, 2.252], [6.291, 5.448, 2.919], [1.573, 8.172, 2.919], [0.0, 0.0, 2.919], [1.573, 2.724, 2.919], [3.145, 5.448, 2.919], [4.718, 8.172, 2.919], [3.145, 10.896, 2.919], [4.718, 2.724, 2.919], [6.299, 5.443, 4.793], [1.571, 8.177, 4.8], [-0.001, 0.011, 4.805], [1.575, 2.715, 4.805], [3.144, 5.443, 4.804], [4.714, 8.175, 4.795], [3.146, 10.902, 4.804], [4.724, 2.721, 4.808], [4.727, 6.349, 5.368], [-0.009, 9.091, 5.367], [4.713, 0.91, 5.418], [0.009, 3.629, 5.413], [1.569, 6.357, 5.389], [3.144, 9.091, 5.39], [1.576, 0.906, 5.424], [3.145, 3.617, 5.395], [4.74, 6.335, 7.296], [6.262, 9.118, 7.293], [3.144, 3.596, 7.334], [3.135, 9.109, 7.333], [0.026, 3.629, 7.364], [1.566, 6.369, 7.334], [4.708, 0.914, 7.377], [1.58, 0.894, 7.387], [3.157, 5.431, 7.932], [1.537, 8.213, 7.953], [4.707, 8.153, 7.955], [6.279, 0.011, 8.05], [4.74, 2.742, 8.056], [0.005, 5.446, 8.071], [1.578, 2.705, 8.105], [3.154, -0.002, 8.127], [3.171, 5.383, 9.757], [4.737, 8.158, 9.788], [1.436, 8.288, 9.792], [4.743, 2.746, 9.913], [6.23, 0.02, 9.933], [0.067, 5.507, 9.954], [1.605, 2.648, 9.998], [3.178, 10.868, 10.054], [1.692, 6.454, 10.326], [3.155, 3.64, 10.454], [6.163, 9.108, 10.475], [3.136, 8.957, 10.511], [4.664, 6.336, 10.565], [4.727, 0.991, 10.606], [1.549, 0.801, 10.624], [0.09, 3.667, 10.675], [2.98, 7.289, 11.619], [3.281, 3.756, 12.298], [1.106, 0.301, 12.448], [0.646, 3.783, 12.554], [5.552, 9.314, 12.555], [5.234, 1.783, 12.583], [5.153, 5.664, 12.682], [0.74, 7.331, 12.903], [3.811, 0.128, 13.741], [2.063, 9.196, 13.91], [3.923, 7.447, 13.894], [2.122, 2.078, 13.912], [2.102, 5.543, 13.926], [6.251, 0.172, 15.097], [6.25, 3.773, 15.11], [4.436, 2.017, 15.133], [4.404, 5.491, 15.186], [4.469, 9.278, 15.238], [6.188, 7.395, 15.271], [1.314, 5.585, 16.343], [1.313, 9.232, 16.34], [1.292, 1.967, 16.31], [3.093, 7.411, 16.403], [3.086, 0.174, 16.356], [3.065, 3.744, 16.387], [5.253, 5.598, 17.672], [5.26, 9.221, 17.68], [5.246, 1.955, 17.638], [0.749, 7.405, 17.779], [0.735, 0.152, 17.727], [0.724, 3.774, 17.744], [3.88, 7.397, 18.84], [3.882, 0.15, 18.808], [3.89, 3.78, 18.819], [2.106, 5.577, 18.936], [2.116, 9.231, 18.903], [2.112, 1.968, 18.894], [6.225, 7.4, 20.215], [6.23, 0.142, 20.172], [6.224, 3.786, 20.195], [4.462, 5.589, 20.281], [4.446, 9.224, 20.234], [4.465, 1.959, 20.234], [1.287, 5.569, 21.406], [1.315, 9.219, 21.333], [1.29, 1.994, 21.342], [3.053, 7.394, 21.398], [3.056, 0.154, 21.375], [3.074, 3.767, 21.362]]}, "structure_relaxed_in_r2scan": {"lattice_angstrom": [[6.291, 0.0, 0.0], [0.0, 10.896, 0.0], [-1.629, -2.141, 36.142]], "species": ["Ti", "Ti", "Ti", "Si", "Si", "Si", "Si", "Ti", "Si", "Si", "Ti", "Ti", "Ti", "Ti", "Si", "Si", "Si", "N", "N", "N", "Ti", "N", "N", "N", "Ti", "Ti", "N", "Ga", "Ga", "N", "N", "Ga", "Ga", "N", "Ga", "N", "N", "N", "N", "Ga", "N", "Ga", "Ga", "Al", "Al", "Al", "Al", "Al", "Al", "Al", "Al", "N", "N", "N", "N", "N", "N", "N", "N", "Ga", "Ga", "Ga", "Ga", "Ga", "Ga", "Ga", "Ga", "N", "N", "N", "N", "N", "N", "N", "N", "Al", "Al", "Al", "Al", "Al", "Al", "Al", "Al", "N", "N", "N", "N", "N", "N", "N", "N", "Ga", "Ga", "Ga", "Ga", "Ga", "Ga", "Ga", "Ga", "N", "N", "N", "N", "N", "N", "N", "N", "Al", "Al", "Al", "Al", "Al", "Al", "Al", "Al", "N", "N", "N", "N", "N", "N", "N", "N", "Ga", "Ga", "Ga", "Ga", "Ga", "Ga", "Ga", "Ga", "N", "N", "N", "N", "N", "N", "N", "N", "Al", "Al", "Al", "Al", "Al", "Al", "Al", "Al", "N", "N", "N", "N", "N", "N", "N", "N", "Ti", "Si", "Si", "Si", "Ti", "Ti", "Ti", "Si", "Si", "Ti", "Si", "Ti", "Ti", "Ti", "Ti", "Si", "Si", "Si", "Ti", "Si", "Si", "Si", "Ti", "Ti", "Ti", "Ti", "Ti", "Ti", "Si", "Si", "Si", "Si", "Si", "Si", "Ti", "Ti", "Ti", "Ti", "Ti", "Ti", "Si", "Si", "Si", "Si", "Si", "Si", "Ti", "Ti", "Ti"], "cartesian_positions_angstrom": [[0.589, 0.475, -13.494], [0.548, 7.684, -13.374], [0.627, 4.155, -13.399], [2.337, 9.574, -13.307], [2.36, 2.255, -13.382], [2.452, 5.955, -13.118], [5.609, 2.315, -12.372], [3.725, 3.938, -12.188], [5.58, 9.582, -12.339], [5.356, 5.891, -12.33], [3.746, 7.925, -12.047], [3.741, 0.5, -12.153], [1.558, 9.564, -10.838], [1.58, 2.418, -10.922], [0.612, 4.782, -10.884], [6.207, 0.502, -10.901], [0.241, 7.351, -10.689], [4.934, 7.004, -9.912], [3.241, 3.736, -10.048], [2.959, 8.782, -9.865], [3.334, 5.816, -10.366], [1.496, 0.677, -9.977], [1.34, 6.121, -9.936], [4.738, 0.533, -9.886], [4.824, 2.561, -10.055], [4.804, 9.316, -10.016], [0.202, 3.571, -9.73], [1.566, 0.878, -8.013], [1.512, 6.346, -7.971], [3.174, 5.491, -7.406], [4.718, 2.685, -7.408], [0.075, 3.654, -7.846], [4.719, 0.761, -7.885], [4.698, 8.241, -7.209], [3.129, 3.658, -8.035], [3.101, -0.047, -7.283], [1.639, 2.701, -7.285], [0.042, 0.029, -7.206], [1.522, 8.111, -7.224], [4.79, 6.5, -7.956], [-0.031, 5.463, -7.248], [0.057, 9.117, -7.998], [3.054, 9.001, -7.902], [6.282, 5.456, -5.364], [1.554, 8.159, -5.352], [0.012, 0.006, -5.35], [1.6, 2.713, -5.391], [3.156, 5.465, -5.434], [4.712, 8.199, -5.35], [3.127, 10.886, -5.382], [4.714, 2.713, -5.434], [4.712, 6.365, -4.81], [-0.001, 9.087, -4.78], [4.706, 0.912, -4.824], [0.002, 3.62, -4.842], [1.58, 6.338, -4.809], [3.125, 9.083, -4.791], [1.582, 0.917, -4.789], [3.164, 3.648, -4.845], [4.718, 6.356, -2.846], [0.0, 9.08, -2.846], [4.718, 0.908, -2.846], [0.0, 3.632, -2.846], [1.573, 6.356, -2.846], [3.145, 9.08, -2.846], [1.573, 0.908, -2.846], [3.145, 3.632, -2.846], [6.291, 5.448, -2.178], [1.573, 8.172, -2.178], [0.0, 0.0, -2.178], [1.573, 2.724, -2.178], [3.145, 5.448, -2.178], [4.718, 8.172, -2.178], [3.145, 10.896, -2.178], [4.718, 2.724, -2.178], [6.291, 5.448, -0.286], [1.573, 8.172, -0.286], [0.0, 0.0, -0.286], [1.573, 2.724, -0.286], [3.145, 5.448, -0.286], [4.718, 8.172, -0.286], [3.145, 10.896, -0.286], [4.718, 2.724, -0.286], [4.718, 6.356, 0.286], [0.0, 9.08, 0.286], [4.718, 0.908, 0.286], [0.0, 3.632, 0.286], [1.573, 6.356, 0.286], [3.145, 9.08, 0.286], [1.573, 0.908, 0.286], [3.145, 3.632, 0.286], [4.718, 6.356, 2.252], [0.0, 9.08, 2.252], [4.718, 0.908, 2.252], [0.0, 3.632, 2.252], [1.573, 6.356, 2.252], [3.145, 9.08, 2.252], [1.573, 0.908, 2.252], [3.145, 3.632, 2.252], [6.291, 5.448, 2.919], [1.573, 8.172, 2.919], [0.0, 0.0, 2.919], [1.573, 2.724, 2.919], [3.145, 5.448, 2.919], [4.718, 8.172, 2.919], [3.145, 10.896, 2.919], [4.718, 2.724, 2.919], [6.298, 5.446, 4.806], [1.568, 8.178, 4.816], [-0.003, 0.011, 4.817], [1.574, 2.716, 4.818], [3.141, 5.445, 4.818], [4.712, 8.176, 4.808], [3.145, 10.902, 4.816], [4.721, 2.724, 4.821], [4.725, 6.352, 5.361], [-0.012, 9.094, 5.361], [4.714, 0.914, 5.406], [0.008, 3.634, 5.4], [1.568, 6.36, 5.384], [3.143, 9.091, 5.381], [1.575, 0.906, 5.411], [3.143, 3.622, 5.388], [4.738, 6.334, 7.307], [6.256, 9.119, 7.308], [3.141, 3.6, 7.349], [3.136, 9.108, 7.348], [0.024, 3.633, 7.369], [1.564, 6.373, 7.355], [4.71, 0.917, 7.384], [1.58, 0.889, 7.395], [3.156, 5.436, 7.922], [1.535, 8.217, 7.929], [4.706, 8.148, 7.94], [6.278, 0.013, 8.034], [4.739, 2.745, 8.027], [0.001, 5.448, 8.053], [1.573, 2.701, 8.069], [3.16, 0.0, 8.097], [3.147, 5.408, 9.778], [4.726, 8.157, 9.805], [1.441, 8.287, 9.796], [4.746, 2.754, 9.913], [6.23, 0.014, 9.957], [0.064, 5.503, 9.972], [1.591, 2.645, 9.99], [3.193, 10.865, 10.064], [1.666, 6.462, 10.293], [3.142, 3.64, 10.398], [6.163, 9.105, 10.446], [3.132, 8.966, 10.457], [4.658, 6.333, 10.558], [4.733, 1.005, 10.578], [1.564, 0.805, 10.584], [0.076, 3.665, 10.63], [2.964, 7.311, 11.651], [3.247, 3.731, 12.242], [1.111, 0.337, 12.414], [0.676, 3.742, 12.6], [5.673, 9.316, 12.568], [5.236, 1.817, 12.59], [5.088, 5.592, 12.668], [0.744, 7.275, 12.924], [3.859, 0.119, 13.768], [2.065, 9.227, 13.93], [3.931, 7.467, 13.888], [2.123, 2.07, 13.941], [2.093, 5.519, 13.924], [6.266, 0.172, 15.15], [6.264, 3.755, 15.13], [4.454, 1.978, 15.16], [4.418, 5.527, 15.194], [4.484, 9.267, 15.273], [6.205, 7.386, 15.28], [1.323, 5.574, 16.359], [1.309, 9.228, 16.355], [1.313, 1.96, 16.346], [3.098, 7.418, 16.411], [3.102, 0.159, 16.395], [3.099, 3.739, 16.395], [5.25, 5.589, 17.684], [5.26, 9.227, 17.706], [5.258, 1.948, 17.663], [0.751, 7.395, 17.799], [0.751, 0.146, 17.767], [0.74, 3.772, 17.775], [3.889, 7.396, 18.845], [3.888, 0.151, 18.829], [3.904, 3.771, 18.835], [2.097, 5.57, 18.964], [2.11, 9.223, 18.92], [2.106, 1.969, 18.929], [6.241, 7.398, 20.231], [6.246, 0.138, 20.197], [6.259, 3.788, 20.232], [4.464, 5.585, 20.3], [4.453, 9.22, 20.262], [4.476, 1.957, 20.279], [1.304, 5.578, 21.442], [1.318, 9.212, 21.353], [1.299, 1.983, 21.39], [3.077, 7.402, 21.427], [3.079, 0.142, 21.403], [3.094, 3.76, 21.39]]}}], "notes_on_the_results": {"notes": ["in cell 1 the two interfaces together hold much more N than the semiconductor's formula gives, as the search could add and remove atoms; a real contact with less N to draw on could have another barrier", "the search could add or remove atoms at the chemical potentials given, as if from a reservoir, and the interface energy includes what that gained; had the two crystals been their only source, with pure elements left over or the alloy's proportions shifted, the same cells would give 2.42 J/m², or less if those elements reacted in turn"]}, "run_times": ["structure search with the learned potential PET-MAD (204 atoms): 1,059 s on 16 vCPUs (AMD EPYC).", "r²SCAN relaxation in our DFT code (204 atoms): 226 s on 16 vCPUs (AMD EPYC).", "r²SCAN single point in our DFT code (204 atoms): 1,863 s on 16 vCPUs (Intel Xeon)."]}